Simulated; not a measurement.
{"step": "SiN(CH3)2* + H* → HN(CH3)2* + Si*", "face": "MnP-type RhSi(011)", "about": "Part of a network of reactions for the thermal atomic layer deposition of RhSi on itself. The slab was cut from the crystal at rev-vdW-DF2's lattice (a = 5.570, b = 3.107, c = 6.393 Å), and is 7.0 Å thick, with its lowest 50% of atoms held and Si outermost. In rev-vdW-DF2 it had the lowest surface energy of 38 endings of 9 low-index faces that aren't polar, each in its smallest cell, at chemical potentials midway between those of the film's equilibria with its two neighbouring solids. In rev-vdW-DF2's tests of this slab with Cl, CO and an adatom, a finer k-mesh than the energies' moved an energy of adsorption by up to 0.02 eV (1.2%), and more held layers by 0.05 eV (3.8%), where the percentages are of those energies' mean size. The film is taken to be this form of the crystal, though it may grow in another, or be amorphous.", "method": "Plane-wave PAW DFT in our DFT code. rev-vdW-DF2 made the structures and vibrations, from starts that learned potentials proposed, and r²SCAN+rVV10, optB88-vdW and RPBE are single points on those structures. optB88-vdW is close kin to rev-vdW-DF2, so their agreement shows little, and RPBE has no dispersion, so it binds large fragments too weakly. A star marks what is adsorbed. Each fragment is alone in its cell on a clean face, where a film that grows is crowded and rough. Energies are electronic, with no zero-point energy unless they say so. The slab is Rh48Si48, with its lowest 48 atoms held, in a cell of 1.58 nm² by 25 Å, with a dipole correction. Its k-mesh is 2×2 shifted for structures and 2×2 shifted for energies, which are extrapolated from a Gaussian smearing of 0.2 eV. Each energy had a search for lower electronic states. rev-vdW-DF2's also tested for a magnet, and the other methods have spin only where it found one. Wavenumbers are with the slab held still, so by the reduced mass the stretch of a bond to one of its atoms is too low, by up to about half where that atom is much the lighter. Reactants and products are each at their lowest found, and apart, from runs that aren't among those timed here. Atoms count as bonded within 1.22 times the sum of their covalent radii plus 0.1 Å, and hollows of different stacking aren't told apart.", "search": "The learned potential PET-MAD began 18 scans and 40 guesses with the bonds half made, and refined the lowest, which it also tried at 24 other places. Another learned potential climbed from 32 copies of the lowest tops. DFT tried 2 of the lowest paths, and a lower one may exist. Moves between sites and conformers are taken to be faster than the step. One calculator jumped between all these structures, which is the likely cause of any warning on its trajectory's energy.", "known_errors": ["Against 15 barriers of small molecules on Ru, Rh, Ir and NiAl, derived from measurements (three are those of functionals that match molecular beams, one of them RPBE), the mean absolute error was 0.41 eV (46% of the mean size) in rev-vdW-DF2, 0.50 (55%) in r²SCAN+rVV10, 0.35 (39%) in optB88-vdW and 0.16 (18%) in RPBE. On average rev-vdW-DF2 put the 7 from the gas 0.56 eV (77%) too low, the 5 splittings on the surface 0.29 eV (31%) too low and the 3 recombinations 0.28 eV (22%) too high. In rev-vdW-DF2, 29 differences between them of over 0.2 eV (0.87 on average) were 58% off, and 86% had the right sign. So rev-vdW-DF2 missed our pass mark (0.2 eV and 25%, with differences under 50% off and 85% right in sign). RPBE met it. Trends between faces are barely tested. No measured case had a halogen, a precursor or a large ligand, or was on Mo or a silicide.", "A random 162 steps were searched again on PET-MAD alone, about three times as hard and from another seed. In rev-vdW-DF2 its top was over 0.1 eV lower (about 14% of a typical barrier) in 24, and that much higher in 11. Only 10 of the lower ones were converged saddles that lead to the products, and those were at most 0.5 eV lower.", "As a test of the program alone, VASP made r²SCAN+rVV10 single points on the same structures for 1099 steps of smaller fragments without spin. Its barriers differed from our DFT code's by a mean 0.004 eV (0.6% of their mean size), and by at most 0.03."], "outcome": "On the lowest proposed path DFT couldn't converge this step's saddle, so the barrier is only an estimate, which may be too high or too low. The top is no stationary point: DFT relaxed it with its reacting coordinates held where PET-MAD's path was highest, and with springs on any other bond within the adsorbate that was about to part. ", "reaction_energy_eV": {"rev-vdW-DF2": -0.29, "r²SCAN+rVV10": -0.34, "optB88-vdW": -0.21, "RPBE": -0.52, "range": "0.31 eV, 91% of their mean size (0.13 eV without RPBE)", "signs": "agree"}, "in_rev-vdW-DF2": {"apart": {"SiN(CH3)2*": "N to 1 Si; Si to 2 Rh and 1 Si", "H*": "H to 1 Si", "HN(CH3)2*": "N to 1 Si", "Si*": "Si to 4 Rh and 2 Si"}, "at_the_top": {"bonds_to_the_slab_Å": {"N5–Si(s)": [1.86], "Si10–Si(s)": [2.44, 2.49], "Si10–Rh(s)": [2.49, 2.5, 2.61, 2.91], "H11–Rh(s)": [1.78]}, "own_bonds_Å": {"C1–N5": 1.46, "N5–C6": 1.47}, "bader_charge_e": -0.06, "bader_charges_e": {"C1": 0.32, "N5": -1.26, "C6": 0.31, "Si10": 0.3}, "work_function_eV": {"clean": 4.84, "with_it": 4.26}, "d_band_centre_of_the_bonded_atoms_when_clean_eV": -2.07, "largest_move_of_a_slab_atom_Å": 0.4, "wavenumbers_cm-1": "989i 88 110 120 164 205 210 236 267 279 305 371 511 884 894 1024 1072 1095 1152 1194 1211 1379 1407 1408 1424 1430 1446 2883 2900 2943 2965 2982 2996", "structure_Å": "C1 0.00 0.00 2.98; H2 -0.83 0.06 3.69; H3 -0.05 -0.97 2.45; H4 0.95 0.04 3.54; N5 -0.10 1.09 2.01; C6 -0.28 2.40 2.63; H7 -0.53 3.15 1.86; H8 0.63 2.74 3.16; H9 -1.11 2.36 3.36; Si10 2.78 -0.40 0.87; H11 -1.18 0.84 1.01; Si(s) 0.78 1.01 0.38; Si(s) 2.67 -0.18 -1.56; Rh(s) 2.78 2.10 -0.63; Rh(s) 3.32 -2.37 -0.57; Rh(s) 0.73 -1.32 -0.47; Rh(s) 4.86 0.15 -0.39; Rh(s) -1.36 0.57 -0.73"}}, "run_times": ["a search for a fragment's poses with the learned potential PET-MAD (106 atoms): 1,203 s on 16 vCPUs (Intel Xeon).", "a search for a step's saddles with the learned potential PET-MAD (107 atoms): 1,845 s on 16 vCPUs (AMD EPYC).", "rev-vdW-DF2 search for a saddle and its ends in our DFT code, with the learned potential PET-MAD choosing the steps, 2 runs (107 atoms): 959 to 6,279 s each on 16 vCPUs (AMD EPYC, Intel Xeon).", "rev-vdW-DF2 relaxation of a slab in our DFT code (96 atoms): 34 s on 16 vCPUs (AMD EPYC).", "rev-vdW-DF2 single point on a slab in our DFT code, with a search for lower electronic states, 3 runs (96 to 107 atoms): 30 to 299 s each on 16 vCPUs (AMD EPYC).", "r²SCAN+rVV10 single point on a slab in our DFT code, with a search for lower electronic states, 2 runs (96 to 107 atoms): 138 to 164 s each on 16 vCPUs (AMD EPYC).", "optB88-vdW single point on a slab in our DFT code, with a search for lower electronic states, 2 runs (96 to 107 atoms): 26 to 69 s each on 16 vCPUs (AMD EPYC, Intel Xeon).", "RPBE single point on a slab in our DFT code, with a search for lower electronic states, 2 runs (96 to 107 atoms): 19 to 40 s each on 16 vCPUs (AMD EPYC).", "searches for saddles and their ends with a learned potential, and not DFT (107 atoms): 8 s on one shared H100.", "rev-vdW-DF2 force constants of an adsorbate by finite differences in our DFT code, 2 runs (107 atoms): 842 to 2,306 s each on 16 vCPUs (AMD EPYC, Intel Xeon)."]}